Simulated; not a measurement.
{"formula": "PuNi2", "space_group": "Fd-3m", "property": "a calculation that gave no result", "of": {"calculation": "a slab", "settings": {"faces": 3, "most_electrons": 2100, "hybrid_electrons": 1200, "states": true, "thickness": 12, "hybrid": false}, "face": "(3 1 1)", "cut": "2 of 2"}, "method": {"name": "a slab, for the crystal as relaxed in r²SCAN", "program": "dft"}, "notes": ["The remaining notes are on the crystal's structure and ground state.", "A partly filled 5f shell has several states in r²SCAN, and a calculation can end in one that is up to 0.1 eV per atom above the lowest, with another gap and another ranking of the magnetic orders. In our tests, r²SCAN's volumes for metals with moments on plutonium ran from 6% too small to 10% too large.", "The ground state's moments on plutonium are the spins alone, without the orbital moments that spin–orbit coupling brings. The real moments on plutonium, and their order, may be quite different, and in many such metals they vanish.", "DFT can miss strong correlation in the 5f bands of plutonium, so the real states at the Fermi level may be quite different.", "r²SCAN can give a metal moments that are too large, or that the real one lacks, and can choose the wrong order."], "caution": "The crystal's structure or ground state is in some doubt; see the notes after the results.", "structure": {"origin_choice": 2, "cell": {"a": 7.092}, "sites": [["Pu", "8a", 0.125, 0.125, 0.125], ["Ni", "16d", 0.5, 0.5, 0.5]], "relaxed_in": "r²SCAN", "starting_structure": "a measured one from the Crystallography Open Database"}, "ground_state": {"method": "r²SCAN", "program": "dft", "energy_above_hull_meV_per_atom": 0, "magnetic_order": "antiferromagnetic"}, "notes_on_the_results": {"notes": ["The slab of (3 1 1) gave no values. A run needed more time or memory than it was given.", "The remaining notes are on the crystal's structure and ground state.", "Learned potentials relaxed some other structures of this formula and put them higher, and DFT didn't calculate them, so one may still be lower.", "Relaxing the crystal in its magnetic order failed or led to another order, so its structure is not its own minimum.", "Spin–orbit coupling takes the ground state's density of states at the Fermi level from 0.51 to 0.80 per eV per atom. So large a change may come from a sharp peak, and is then unreliable."]}, "run_times": {"this_calculation": ["The learned potential PET-OMat, first guess at the structure, which DFT may not use (12 atoms): 15 s on 4 vCPUs (Intel Xeon).", "The learned potential PET-OMat, screening and relaxations of candidate slabs, 3 runs (at most 96 atoms): from 51 s (1 face) to 2.4 min (7 faces) on 16 vCPUs (AMD EPYC), summing to 4.5 min.", "r²SCAN relaxation in a fixed cell, with its SCF unconverged, 9 runs (spin-polarised, cell with vacuum): from 34 min (36 atoms, 40 k-points) to 3.5 h (60 atoms, 20 k-points) on 16 vCPUs (AMD EPYC), summing to 15 h.", "r²SCAN relaxation in a fixed cell, out of memory, 4 runs (spin-polarised, cell with vacuum): from 5 s (48 atoms, 36 k-points) to 15 s (60 atoms, 20 k-points) on 32 vCPUs (AMD EPYC), summing to 33 s.", "r²SCAN relaxation in a fixed cell, unfinished (36 atoms, 40 k-points, spin-polarised, cell with vacuum): 5.0 h on 32 vCPUs (AMD EPYC).", "r²SCAN relaxation in a fixed cell, 2 runs (spin-polarised, cell with vacuum): 26 min (24 atoms, 64 k-points, 5 steps) and 3.4 h (48 atoms, 32 k-points, 7 steps) on 16 vCPUs (AMD EPYC).", "r²SCAN single point, 2 runs (24 atoms, spin-polarised): 11 min (660 k-points) and 13 min (121 k-points, cell with vacuum) on 16 vCPUs (AMD EPYC).", "r²SCAN single point, 2 runs (spin-polarised): 4.3 min (12 atoms, 1,210 k-points) and 50 min (48 atoms, 66 k-points, cell with vacuum) on 32 vCPUs (AMD EPYC).", "r²SCAN single point, with its SCF unconverged, 2 runs (spin-polarised): 3.9 min (12 atoms, 1,210 k-points) and 20 min (24 atoms, 660 k-points) on 16 vCPUs (AMD EPYC).", "r²SCAN single point, out of memory (24 atoms, 660 k-points, spin-polarised): 5 s on 32 vCPUs (AMD EPYC).", "Together these used 498 vCPU-hours."]}}